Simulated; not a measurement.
{"formula": "Y2Co17H3", "space_group": "R-3m", "property": "plasma frequency and Fermi velocity", "method": {"name": "r²SCAN", "program": "The DFT code and BoltzTraP2 26.3.1", "known_error": "In our tests on 28 metals, its plasma frequencies missed the measured ones by 13% in the median and were mostly too high, most of all in the magnets Fe and FeSn, at 1.7 and 2.6 times the measured."}, "notes": ["BoltzTraP2 interpolated the bands from 672 irreducible k-points. The sums over the Fermi surface are at 300 K, without spin–orbit coupling. The plasma frequency is Drude's, unscreened. All electrons are taken to have one mean free path λ, which isn't calculated. Correlations that make electrons heavier are left out.", "These are the figures of the magnetic order that is given, and can change much with that order.", "The remaining notes are on the crystal's structure and ground state.", "r²SCAN can give a metal moments that are too large, or that the real one lacks, and can choose the wrong order.", "r²SCAN puts the magnetic metals Cr, Fe and Co too low in energy beside many of their compounds, so this crystal's energy above the hull may be too high."], "values": {"plasma_frequency_eV": 2.97, "rms_fermi_velocity_1e5_m_per_s": 2.2, "resistivity_times_mean_free_path_1e-16_ohm_m2": 19.7, "lowest_plasma_frequency_eV": 2.84, "highest_plasma_frequency_eV": 3.19, "resistivity_times_mean_free_path_along_best_axis_1e-16_ohm_m2": 17.0, "resistivity_times_mean_free_path_along_worst_axis_1e-16_ohm_m2": 21.4, "spin_polarisation_of_current_percent": 81}, "structure": {"cell": {"a": 8.334, "c": 12.073}, "sites": [["Y", "6c", 0, 0, 0.3461], ["Co", "6c", 0, 0, 0.0955], ["Co", "9d", 0.5, 0, 0.5], ["Co", "18f", 0.2818, 0, 0], ["Co", "18h", 0.1639, 0.8361, 0.1824], ["H", "9e", 0.5, 0, 0]], "relaxed_in": "r²SCAN", "starting_structure": "a calculated one from the Materials Project"}, "ground_state": {"method": "r²SCAN", "program": "dft", "energy_above_hull_meV_per_atom": 90, "magnetic_order": "ferromagnetic"}, "notes_on_the_results": {"notes": ["The plasma frequency is 2.84 eV in the ab plane and 3.19 along c, with a root mean square of 2.97.", "The resistivity times λ is 21.4 × 10⁻¹⁶ Ω m² in the ab plane and 17.0 along c, with a harmonic mean of 19.7.", "The mean plasma frequency is 2.82 eV for the majority spin and 0.92 eV for the minority spin, which add in squares. In these sums the two spins have 0.13 and 0.63 states per eV and atom, with root-mean-square velocities of 5.06 and 0.75 × 10⁵ m/s. With one relaxation time, the current's spin polarisation is 81%, in favour of the majority spin."]}, "run_times": {"this_property": ["r²SCAN single point with band energies, 13 runs (22 atoms, 400 k-points, spin-polarised): from 52 s (bands at 145 k-points) to 79 s (bands at 160 k-points) on 16 vCPUs (AMD EPYC), summing to 14 min.", "BoltzTraP2, band interpolation and Boltzmann transport, 4 runs (22 atoms, 23 bands): from 6 s (50 irreducible k-points) to 13 s (672 irreducible k-points) on 4 vCPUs (AMD EPYC), summing to 36 s.", "Together these used 3.8 vCPU-hours."]}}